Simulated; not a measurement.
{"formula": "Fe3Rh2Pt", "space_group": "P4/mmm", "property": "relaxed structure and formation energy", "method": {"name": "r²SCAN", "program": "dft", "known_error": "On magnetic metals in our tests, it missed measured formation enthalpies by 0.08 eV per atom and volumes by 2% on average. Its competing phases and elements may have used any of our builds. Put on one zero, their energies agreed within 0.13 meV per atom in nine of ten, but about one magnetic run in fifty ended in another state."}, "notes": ["A learned potential took the relaxation's first steps, and DFT finished it. No distortion of lower symmetry was looked for, except any that an order of spins or orbitals brings, so the crystal may be unstable against one.", "The values with spin–orbit coupling rest on a further run, with no atom moved and the spins started along c. All the others leave it out.", "The hull is built from a list of measured and predicted phases of these elements, in the same method. Most of those were relaxed by a learned potential and then loosely by DFT, which in a few left the potential's cell as it was.", "In our tests the cohesive energies of 22 transition metals missed by 0.4 eV per atom on average, and a compound carries its elements' errors in proportion.", "The states at the Fermi level are averaged over about 0.1 eV.", "A label such as Fe1 counts that element's sites, in the structure's order.", "The formation energy is relative to ferromagnetic bcc Fe, fcc Rh and fcc Pt.", "Our list of phases has no other structure of this formula, so none was compared.", "r²SCAN puts the magnetic metals Cr, Fe and Co too low in energy beside many of their compounds, so one that has been made can seem unstable, most of all where that element is among its competing phases. In our tests, the formation energies of CoSb, Co₂P, Zr₂Co, HfCo₂, FeGe, FeSi and Cr₃Si lay about 0.1 to 0.2 eV per atom above measured ones, but those of Pt's alloys with Cr or Fe (CrPt₃, FePt, FePt₃ and Fe₃Pt) lay about as far below.", "r²SCAN can give a metal moments that are too large, or that the real one lacks, and can choose the wrong order."], "caution": "Some of these results are doubtful; see the notes after them.", "values": {"formation_energy_eV_per_atom": -0.232, "energy_above_hull_meV_per_atom": 39, "cohesive_energy_eV_per_atom": 5.32, "band_gap_eV": 0.0, "states_at_fermi_level_per_eV_per_atom": 0.52, "unenhanced_sommerfeld_coefficient_mJ_per_K2_per_mol_of_atoms": 1.22, "density_g_per_cm3": 11.71, "volume_Å3_per_atom": 13.43, "magnetic_order": "antiferromagnetic", "kind_of_order_is_decided_in_this_method": true, "net_moment_μB_per_formula_unit": 0.0, "formation_energy_with_spin_orbit_eV_per_atom": -0.224, "band_gap_with_spin_orbit_eV": 0.0, "states_at_fermi_level_with_spin_orbit_per_eV_per_atom": 0.52, "dimensions_of_bonding": 3, "is_polar": false, "nearest_neighbours_Å": {"Fe–Rh": 2.57, "Fe–Pt": 2.67}, "neighbours": {"Fe1": "8 Rh at 2.60 Å and 4 Fe at 2.82 Å [cuboctahedron]", "Fe2": "4 Rh at 2.57 Å, 4 Pt at 2.67 Å and 4 Fe at 2.82 Å [cuboctahedron]", "Rh": "8 Fe (4 at 2.57 and 4 at 2.60 Å) and 4 Rh at 2.82 Å [cuboctahedron]", "Pt": "8 Fe at 2.67 Å and 4 Pt at 2.82 Å [cuboctahedron]"}, "shortest_distances_of_other_pairs_Å": {"Rh–Pt": 3.41}, "lowest_mixture_of_other_formulas": [{"formula": "FeRh", "space_group": "Pm-3m", "share_of_atoms": 0.667, "formation_energy_eV_per_atom": -0.235, "structure_is_from": "the Materials Project"}, {"formula": "FePt", "space_group": "P4/mmm", "share_of_atoms": 0.333, "formation_energy_eV_per_atom": -0.341, "structure_is_from": "the Materials Project"}], "energy_above_that_mixture_meV_per_atom": 39}, "structure": {"cell": {"a": 2.816, "c": 10.162}, "sites": [["Fe", "1a", 0, 0, 0], ["Fe", "2g", 0, 0, 0.3248], ["Rh", "2h", 0.5, 0.5, 0.1641], ["Pt", "1d", 0.5, 0.5, 0.5]], "relaxed_in": "r²SCAN", "before_relaxation": {"source": "a calculated one from the Alexandria database", "space_group": "P4/mmm", "cell": {"a": 2.704, "c": 11.04}, "sites": [["Fe", "1a", 0, 0, 0], ["Fe", "2g", 0, 0, 0.3287], ["Rh", "2h", 0.5, 0.5, 0.1643], ["Pt", "1d", 0.5, 0.5, 0.5]]}}, "notes_on_the_results": {"notes": ["Against the structure on which the magnetic orders were first compared, the lowest one's relaxation strains the crystal by up to 1.7% and shifts atoms by up to 0.05 Å."]}, "run_times": {"relaxation_and_ground_state": ["The learned potential PET-OMat, first guess at the structure, which DFT may not use (6 atoms): 10 s on 4 vCPUs (AMD EPYC).", "r²SCAN single point, 25 runs: from 8 s (6 atoms, 144 k-points, spin-polarised) to 26 s (12 atoms, 216 k-points, spin-polarised, light settings) on 4 vCPUs, summing to 6.7 min.", "r²SCAN single point, 3 runs (12 atoms, 576 k-points, spin-polarised): 12 to 22 s each on 16 vCPUs (AMD EPYC), summing to 48 s.", "r²SCAN relaxation, 7 runs (spin-polarised): from 9 s (6 atoms, 486 k-points, 4 steps) to 40 s (12 atoms, 242 k-points, 6 steps) on 16 vCPUs (AMD EPYC), summing to 2.4 min.", "r²SCAN single point with band energies (12 atoms, 576 k-points, bands at 157 k-points, spin-polarised): 15 s on 16 vCPUs (AMD EPYC).", "r²SCAN single point with density of states (12 atoms, 144 k-points, 1,152-point k-mesh for the density of states, spin-polarised): 15 s on 16 vCPUs (AMD EPYC).", "r²SCAN+SOC single point with density of states (12 atoms, 144 k-points, 1,152-point k-mesh for the density of states): 42 s on 16 vCPUs (AMD EPYC).", "Together these used 97 vCPU-minutes."]}}